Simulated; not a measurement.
{"film": "amorphous InGaZnO₄ (cooled at 3 K/ps)", "defect": "an oxygen vacancy", "method": "Plane-wave PAW DFT in VASP 6.6.1, with the potentials In_d, Ga_d_GW, Zn, O and H, at 450 eV, in a periodic amorphous cell of about 72 metal atoms, made self-consistent at the one k-point (¼, ¼, ¼). Each run begins with a rough one in PBEsol, which in a charged cell gives a BRMIX warning, as it starts from neutral atoms. Every run is a single point at a structure that r²SCAN relaxed in our DFT code, in a cell that a learned potential had quenched. A defect's structure is a minimum from a search about one site. It needn't be the lowest there, nor its charge the stable one. The cell has one defect for about 100 O, and a uniform background cancels any charge. Its O are matched to the perfect film's by the least movement, which also names any vacant site, and a distance from the defect is from the nearest of that site and its H. r²SCAN and LAK are meta-GGAs, and HSE06 is a screened hybrid. A shift is a core electron's binding energy, as XPS sees it, less its element's mean in the perfect cell. An initial-state shift has no hole, and is that of the depth of r²SCAN's 1s level, for the metals too. A shift with the hole comes from the cost in total energy of taking an electron from one atom's O 1s, In 3d, Ga 2p or Zn 2p shell and out of the cell, while the valence electrons relax, without spin, and the atoms and the other core electrons are held. That cost less the 1s level's depth is set against its mean over eight O, or two atoms of that metal, drawn at random from the perfect cell, and the difference is added to the initial-state shift. A defect's cell is aligned with the perfect one on the levels of the half of the atoms that lie furthest from the defect. The atoms described are any hydroxyl's O, the nearest metal to any H on metal and, where electrons are trapped, the nearby metal or pair of metals whose spheres gain most s electrons in r²SCAN. Beside an H, those must also match the metals that hold the electrons in our DFT code. If that leaves no O or no metal, the most changed one is added, which is that within 4 Å whose 1s level the defect moves most, up or down. In, Ga and Zn count as bonded to O within 2.65, 2.35 and 2.5 Å, and to H within 2.45, 2.2 and 2.25, and H to O within 1.3.", "film's_making": "The film is modelled by 8 cubic, periodic and stoichiometric cells of 168 atoms, with no surface and no hydrogen of their own. A learned potential cooled each from a melt, at 3 K/ps from 1,900 to 700 K, at no pressure. r²SCAN relaxed the cells to zero pressure, though a cube keeps a shear stress of about 1 GPa, and aged them: it put a vacancy (neutral, and +2) or a proton at each O, or a hydride beside each metal atom, relaxed, undid that and relaxed again, and kept any form that was over 0.04 eV lower with no O–O or metal–metal bond. A wider search can still find lower ones. A sputtered or ALD film isn't made so, and its structure may differ.", "known_errors": "An initial-state shift can have the wrong sign beside a defect: in our first 450 or so defects, r²SCAN's hole added 0.4 to 1.0 eV at a hydroxyl, and took 0.3 to 1.0 eV from a metal with trapped electrons, 0.2 ± 0.1 from a hydride's metal and 0.1 ± 0.2 from an O beside a vacancy. Beside a charged defect that was alone, with no free carriers, the shifts would be roughly 0.2 eV higher for each positive charge and lower for each negative one, which can be 100% of them, and that isn't added. The few drawn atoms leave the zero of the shifts with a hole unsure by about 0.04 eV, or 8% of a shift of 0.5 eV. In five defects' cells, a cutoff of 600 eV or four k-points moved r²SCAN's shifts by at most 0.01 eV, or 2% of their mean size. Between gases, such shifts were within about 5% of those of PySCF with all electrons, though each metal had only two or three gases. No larger cell was tried, and no second code has repeated a film.", "lab_check": "Against hydroxyls' measured O 1s shifts in eight crystalline hydroxides and oxyhydroxides, r²SCAN's were 14% (0.16 eV) off on average, mostly too small, which passes our bar of 25%. LAK's and HSE06's were 12% off. In amorphous InGaZnO₄, ZnGa₂O₄ and ZnAl₂O₄, seven separations of O 1s from a metal's line, less the same in that metal's own oxide, were 92% (0.23 eV) off in r²SCAN, which misses that bar, though the sources themselves scatter by 0.1 to 0.3 eV. The shifts of metal–metal bonds in GaSe and InSe had the right sign and were 33% too small, but are too few for a test. No shift at a vacancy or a hydride was checked.", "series": "XPS shifts: oxygen vacancies in amorphous InGaZnO₄ (cooled at 3 K/ps)", "cell": {"name": "cell 3, site 72", "atoms_with_no_defect": "In24 Ga24 Zn24 O96", "side_Å": 12.85, "film's_density_g/cm³": 5.88}, "charge": "0", "metals_about_the_vacant_site_in_the_perfect_film": "InGaZn2", "atoms_within_4_Å_of_the_defect_or_described_below,_by_their_numbers_in_this_cell,_xyz_in_Å": "the vacant site: 0.00 0.00 0.00; Ga 43: 0.03 1.59 0.35; Zn 51: 0.88 0.34 -1.62; O 118: -2.08 -0.35 0.98; Zn 69: -2.05 -1.37 -0.57; In 15: 0.59 -1.09 2.21; O 107: 0.44 1.21 2.42; O 99: 2.32 -0.34 1.43; O 142: 2.28 -1.12 -1.31; O 97: -1.58 2.51 0.25; O 149: -0.85 -2.50 -1.52; O 136: 1.45 2.83 0.29; O 143: -0.11 -0.13 -3.26; O 77: -3.07 0.24 -1.58; Ga 31: 3.35 -1.13 0.18; In 3: -3.34 1.27 0.40; O 88: -1.19 -1.63 3.07; O 123: 1.67 2.11 -2.58; Zn 71: 2.55 1.40 2.35; In 17: -1.89 0.95 -3.14; O 125: 0.44 -3.50 1.44; Ga 46: -2.82 -0.57 2.69", "about_this_form": ["In r²SCAN this form's highest filled level lies 0.3 to 0.7 eV under the conduction edge. "], "atoms": [{"line": "O 1s of atom 118", "is": "the most changed O within 4 Å", "neighbours_(and_how_many_O_each_metal_has)": "Zn at 1.84 Å (4 O), Ga at 1.88 Å (5 O), In at 2.14 Å (6 O)", "from_the_defect_Å": 2.32, "in_the_perfect_film": "Ga at 1.86 Å (5 O), Zn at 1.88 Å (5 O), In at 2.10 Å (6 O), Zn at 2.15 Å (5 O)", "moved_from_there_Å": 0.67, "initial-state_shift_in_r²SCAN_eV": -0.56, "of_which_the_change_from_the_perfect_film_eV": 0.35, "shift_with_the_hole_eV": {"r²SCAN": -0.71, "LAK": -0.76, "HSE06": -0.77}}, {"line": "Ga 2p of atom 43", "is": "a metal with a share of the trapped electrons", "neighbours": "O at 1.86, 1.89 and 2.14 Å; nearest metal Zn at 2.49 Å", "from_the_defect_Å": 1.63, "in_the_perfect_film": "O at 1.81, 1.84, 1.88 and 1.92 Å; nearest metal Zn at 3.07 Å", "moved_from_there_Å": 0.4, "s_electrons_gained_in_r²SCAN": 0.12, "initial-state_shift_in_r²SCAN_eV": -0.28, "of_which_the_change_from_the_perfect_film_eV": -0.16, "shift_with_the_hole_eV": {"r²SCAN": -0.91, "LAK": -0.93, "HSE06": -0.99}}, {"line": "Zn 2p of atom 51", "is": "a metal with a share of the trapped electrons", "neighbours": "O at 1.97, 2.04 and 2.16 Å; nearest metal Ga at 2.49 Å", "from_the_defect_Å": 1.88, "in_the_perfect_film": "O at 1.94, 1.99, 2.02 and 2.06 Å; nearest metal Zn at 3.07 Å", "moved_from_there_Å": 0.21, "s_electrons_gained_in_r²SCAN": 0.08, "initial-state_shift_in_r²SCAN_eV": 0.27, "of_which_the_change_from_the_perfect_film_eV": 0.29, "shift_with_the_hole_eV": {"r²SCAN": -0.41, "LAK": -0.48, "HSE06": -0.49}}], "other_atoms_within_4_Å": {"columns": "the atom (and its neighbours), its distance from the defect in Å, its initial-state shift in r²SCAN, and the change in that from the perfect film, in eV", "rows": ["Zn 69 (4 O, was 5 O) 2.52 0.14 0.30", "In 15 (5 O, was 6 O) 2.53 0.77 0.23", "O 107 (InGa2Zn) 2.74 0.25 -0.09", "O 99 (InGaZn) 2.74 -0.12 0.11", "O 142 (Ga2Zn) 2.86 0.08 -0.09", "O 97 (InGaZn) 2.98 -0.62 -0.33", "O 149 (InGaZn) 3.04 0.51 0.20", "O 136 (Ga2Zn) 3.19 -0.42 -0.27", "O 143 (In2Zn) 3.26 -0.45 -0.01", "O 77 (In3Zn) 3.46 -0.06 0.12", "Ga 31 (4 O) 3.54 -0.24 0.04", "In 3 (6 O) 3.60 -0.35 0.04", "O 88 (In2GaZn) 3.68 0.35 0.04", "O 123 (InGaZn2) 3.73 -0.27 -0.23", "Zn 71 (4 O) 3.74 0.19 0.04", "In 17 (4 O, was 5 O) 3.79 -0.05 0.09", "O 125 (In4) 3.81 0.68 -0.10", "Ga 46 (5 O) 3.94 -0.50 0.10"]}, "initial-state_shifts_in_r²SCAN_of_the_cell's_95_O": {"mean_change_from_the_perfect_film_of_the_12_within_4_Å_eV": -0.02, "greatest_eV": {"here": 1.12, "at_the_same_sites_in_the_perfect_film": 1.07}, "number_over_+0.8_eV": {"here": 1, "at_the_same_sites_in_the_perfect_film": 1}}, "mean_seconds_for_one_hole_on_16_vCPUs,_with_the_last_two_starting_from_r²SCAN's_orbitals": {"the start in PBEsol": 257, "r²SCAN": 458, "LAK": 584, "HSE06": 2405}, "run_times": ["r²SCAN ground state, with core levels and field gradients, in VASP, 2 runs (167 to 168 atoms): 461 to 847 s each on 16 vCPUs (AMD EPYC).", "single points with a core hole in r²SCAN, then LAK, then HSE06, in VASP, 3 runs (167 atoms): 2,376 to 4,456 s each on 16 vCPUs (Intel Xeon).", "LAK ground state, with core levels and field gradients, in VASP (167 atoms): 723 s on 16 vCPUs (AMD EPYC).", "HSE06 ground state, with core levels and field gradients, in VASP (167 atoms): 3,449 s on 16 vCPUs (AMD EPYC)."]}